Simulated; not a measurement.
{"formula": "KCrVBr6", "space_group": "P-31c", "property": "relaxed structure and formation energy", "method": {"name": "r²SCAN+U+rVV10 (U = 1 eV on Cr and 1 eV on V)", "program": "dft", "known_error": "On oxides and halides with a U in our tests, it missed measured formation enthalpies by 0.03 eV per atom and volumes by 2% on average. Its competing phases and elements may have used any of our builds. Put on one zero, their energies agreed within 0.13 meV per atom in nine of ten, but about one magnetic run in fifty ended in another state."}, "notes": ["A learned potential took the relaxation's first steps, and DFT finished it. No distortion of lower symmetry was looked for, except any that an order of spins or orbitals brings, so the crystal may be unstable against one.", "The hull is built from a list of measured and predicted phases of these elements, in the same method. Most of those were relaxed by a learned potential and then loosely by DFT, which in a few left the potential's cell as it was.", "The energies of the metals with a U, and of O₂, F₂ and Cl₂, each have a shift that is fitted to measured formation enthalpies.", "The formation energy is relative to bcc K, Cr's fitted energy, V's fitted energy and solid Br₂.", "Our list of phases has no other structure of this formula, so none was compared.", "In our tests on five chlorides and bromides, the gap in r²SCAN with a U was up to 1.5 eV too narrow.", "r²SCAN+U+rVV10 can choose the wrong magnetic order, or give one to a crystal that really has none."], "caution": "Some of these results are doubtful; see the notes after them.", "structure": {"cell": {"a": 6.652, "c": 14.245}, "sites": [["K", "2b", 0, 0, 0], ["Cr", "2c", "1/3", "2/3", 0.25], ["V", "2d", "2/3", "1/3", 0.25], ["Br", "12i", 0.0115, 0.3696, 0.1474]], "relaxed_in": "r²SCAN+U+rVV10 (U = 1 eV on Cr and 1 eV on V)", "before_relaxation": {"source": "a calculated one from the Alexandria database", "space_group": "P-31c", "cell": {"a": 6.712, "c": 14.858}, "sites": [["K", "2b", 0, 0, 0], ["Cr", "2c", "1/3", "2/3", 0.25], ["V", "2d", "2/3", "1/3", 0.25], ["Br", "12i", 0.0037, 0.3677, 0.1522]]}}, "values": {"formation_energy_eV_per_atom": -1.264, "energy_above_hull_meV_per_atom": 28, "band_gap_eV": 0.94, "gap_is_direct": true, "least_direct_gap_eV": 0.94, "density_g_per_cm3": 3.78, "volume_Å3_per_atom": 30.33, "magnetic_order": "ferromagnetic", "kind_of_order_is_decided_in_this_method": false, "net_moment_μB_per_formula_unit": 6.0, "dimensions_of_bonding": 3, "is_polar": false, "nearest_neighbours_Å": {"Cr–Br": 2.53, "V–Br": 2.63, "K–Br": 3.21}, "neighbours": {"K": "6 Br at 3.21 Å [KBr₆ octahedron, angles 82 to 98°]", "Cr": "6 Br at 2.53 Å [CrBr₆ octahedron, angles 86 to 95°]", "V": "6 Br at 2.63 Å [VBr₆ octahedron, angles 82 to 95°]", "Br": "1 Cr at 2.53 Å, 1 V at 2.63 Å (Cr–Br–V 96°) and 1 K at 3.21 Å"}, "shortest_distances_of_other_pairs_Å": {"Cr–V": 3.84}, "lowest_mixture_of_other_formulas": [{"formula": "KVBr3", "space_group": "Pnma", "share_of_atoms": 0.556, "formation_energy_eV_per_atom": -1.528, "structure_is_by_analogy": true}, {"formula": "CrBr3", "space_group": "R-3", "share_of_atoms": 0.444, "formation_energy_eV_per_atom": -0.996, "structure_is_from": "the Materials Project"}], "energy_above_that_mixture_meV_per_atom": 28}, "notes_on_the_results": {"notes": ["Through its 6 Br, Cr shares edges with 3 V. Through its 6 Br, V shares edges with 3 Cr. That count leaves out K.", "The magnetic order is undecided, since the lowest states are too close to rank with confidence.", "Occupations of the d shells' natural orbitals, out of 1 for each spin, with U = 1 eV on Cr and 1 eV on V: Cr, majority 0.99 × 3, 0.44 × 2 and minority 0.24 × 2, 0.07 × 3; V, majority 0.98 × 2, 0.97, 0.18 × 2 and minority 0.13 × 2, 0.03 × 3.", "The band gap is direct, at M. Both edges of the gap belong to the majority spin."]}, "run_times": {"relaxation_and_ground_state": ["The learned potential PET-OMat, first guess at the structure, which DFT may not use (18 atoms): 8 s on 4 vCPUs (AMD EPYC).", "r²SCAN+U+rVV10 single point, 7 runs (18 atoms, 32 k-points): from 25 s (light settings) to 53 s (spin-polarised) on 4 vCPUs (Intel Xeon), summing to 4.7 min.", "r²SCAN+U+rVV10 single point, 11 runs (spin-polarised): from 13 s (18 atoms, 96 k-points) to 48 s (36 atoms, 16 k-points, light settings) on 16 vCPUs, summing to 6.0 min.", "r²SCAN+U+rVV10 relaxation (18 atoms, 48 k-points, spin-polarised, 6 steps): 15 s on 16 vCPUs (AMD EPYC).", "r²SCAN+U+rVV10 single point with band energies, 2 runs (18 atoms, 75 k-points, spin-polarised): 29 s (bands at 37 k-points) and 33 s (bands at 7 k-points) on 16 vCPUs (Intel Xeon).", "Together these used 2.3 vCPU-hours."]}}